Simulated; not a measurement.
{"fragment": "Si3H8", "formula": "Si3H8", "covered_by": "N(CH3)2*, 6 in the cell, or 3.9 a nm²", "face": "NbSi₂(10-12)", "about": "Part of a network of reactions for the thermal atomic layer deposition of NbSi2 on itself. The slab was cut from the crystal at rev-vdW-DF2's lattice (a = 4.810, c = 6.607 Å), and is 7.6 Å thick, with its lowest 52% of atoms held and Si outermost. In rev-vdW-DF2 it had the lowest surface energy, by only 1 to 3%, of 24 endings of 6 low-index faces that aren't polar, each in its smallest cell, at chemical potentials midway between those of the film's equilibria with its two neighbouring solids. In rev-vdW-DF2's tests of this slab with Cl, CO and an adatom, a finer k-mesh than the energies' moved an energy of adsorption by up to 0.006 eV (0.5%), a wider cell (where the site was the same) by 0.01 eV (1.0%), and more held layers by 0.03 eV (2.5%), where the percentages are of those energies' mean size.", "method": "Plane-wave PAW DFT in our DFT code. rev-vdW-DF2 made the structures and vibrations, from starts that learned potentials proposed, and r²SCAN+rVV10, optB88-vdW and RPBE are single points on those structures. optB88-vdW is close kin to rev-vdW-DF2, so their agreement shows little. RPBE has no dispersion, so it binds large fragments too weakly, to the slab and to each other. A star marks what is adsorbed. Energies are electronic, with no zero-point energy unless they say so. PET-MAD ran with D3 dispersion. The slab is Nb27Si60, with its lowest 45 atoms held, in a cell of 1.53 nm² by 27.5 Å, with a dipole correction. Its k-mesh is 2×2 shifted for structures and 3×3 shifted for energies, which are extrapolated from a Gaussian smearing of 0.2 eV. Each energy had a search for lower electronic states. rev-vdW-DF2's also tested for a magnet, and the other methods have spin only where it found one. In a bond or a structure the slab's atoms are marked (s) and the layer's (l), and z is from the slab's highest atom under the layer alone. Atoms count as bonded within 1.22 times the sum of their covalent radii plus 0.1 Å, and hollows of different stacking aren't told apart. Wavenumbers are with the slab held still, so by the reduced mass the stretch of a bond to one of its atoms is too low, by up to about half where that atom is much the lighter. The layer is held still too, so the stretch of a heavy atom's bond to one of its light atoms can be several times too low. The layer's copies are spectators, and whatever the equation names is added to them. Every structure has that same count, which stay whole on the slab but are arranged anew, and its energy is taken against the layer alone, as its own search arranged it, which needn't be the lowest way. What is added can squeeze the spectators into the rest of a small cell, which can cost more than on a wide face at this coverage. Only a metal atom that is added, bare or in a complex, may bond to spectators, and not if one of its ligands is their like. Any other bond to one counts as another species, and so as another step. Whether such a layer would form, or last at a process's temperature, isn't tested here.", "the_layer_alone_in_rev-vdW-DF2": {"copies_by_their_bonds": {"N to 1 Nb and 1 Si": 3, "N to 1 Si": 3}}, "known_errors": ["Against 9 binding energies of H, O and small molecules on Ru, Rh and Ir, derived from measurements, the mean absolute error was 0.33 eV (29% of the mean size) in rev-vdW-DF2, 0.49 (43%) in r²SCAN+rVV10, 0.33 (29%) in optB88-vdW and 0.29 (25%) in RPBE. In rev-vdW-DF2, all of them were too strong. RPBE's error is mostly that of NH₃ and two alkanes, which it binds too weakly or not at all. In rev-vdW-DF2, 7 differences between them of over 0.2 eV (0.61 on average) were 25% off, and 100% had the right sign. So rev-vdW-DF2 missed our pass mark (0.2 eV and 25%, with differences under 50% off and 85% right in sign). Trends between faces are barely tested. No measured case had a halogen, a precursor or a large ligand, or was on Mo or a compound.", "That check is of clean faces. Among spectators only two values were checked, water's binding among O on Ru and CO's barrier to burning among O on Rh (with 0.44 of a layer, against the measured 0.5), and the mean absolute error was 0.18 eV (20% of the mean size) in rev-vdW-DF2, 0.33 (37%) in r²SCAN+rVV10, 0.18 (21%) in optB88-vdW and 0.27 (30%) in RPBE. These are too few for a pass.", "A lower arrangement may exist. A fragment that is no step's reactant has seldom had such a start.", "Of 161 random states and tops on covered faces, a search twice as long from another seed found one lower by over 0.1 eV for 29 (18%), by 1.12 eV at most, and only a higher one for 25. It found one for 1 of the 2 that had none.", "In 14 random cases with no spin in the narrower cells, VASP's r²SCAN+rVV10 gave the saddles' heights over their two ends within 0.008 eV of this program's on average (1.0% of their mean size), and 0.04 eV at worst."], "search": "The learned potential PET-MAD relaxed 56 starts, and then 32 changes to the lowest. The starts brought the free molecule down onto the layer or into a hole in it, or took its poses from the clean face, so a lower form may lie behind a barrier. Some were set aside, as it broke up (6 starts); one of the slab's atoms left its site (1 start). Another learned potential relaxed the lowest again. DFT relaxed 5 of the proposed structures.", "reaction": "Si3H8(g) → Si3H8*", "its_energy_eV": {"covered": {"rev-vdW-DF2": -0.43, "r²SCAN+rVV10": -0.44, "optB88-vdW": -0.6, "RPBE": 0.4, "range": "1.00 eV, 214% of their mean size (0.17 eV without RPBE)", "signs": "differ, but only by RPBE's"}, "clean": {"rev-vdW-DF2": -1.53, "r²SCAN+rVV10": -1.59, "optB88-vdW": -1.12, "RPBE": -0.16}}, "rise_from_the_clean_face_eV": {"rev-vdW-DF2": 1.09, "r²SCAN+rVV10": 1.15, "optB88-vdW": 0.52, "RPBE": 0.56, "range": "0.63 eV, 76% of their mean size (0.63 eV without RPBE)", "signs": "agree"}, "in_rev-vdW-DF2": {"bonded": "it lies clear of the slab", "bonded_on_the_clean_face": "Si to 2 Nb and 1 Si (×2); H to 1 Nb (×4); Si to 1 Si", "bonds_to_the_slab_Å": "none, and the nearest contact is 3.47 Å", "own_bonds_Å": {"Si1–H2": 1.5, "Si1–H3": 1.5, "Si1–H4": 1.5, "Si1–Si5": 2.35, "Si5–H6": 1.5, "Si5–H7": 1.5, "Si5–Si8": 2.35, "Si8–H9": 1.5, "Si8–H10": 1.5, "Si8–H11": 1.49}, "bader_charge_e": 0.0, "bader_charges_e": {"Si1": 1.94, "Si5": 1.26, "Si8": 1.94}, "work_function_eV": {"the_layer_alone": 3.46, "with_it": 3.55}, "wavenumbers_cm-1": "34 40 45 52 59 90 116 138 160 337 372 414 447 450 549 583 681 685 840 858 900 913 915 918 921 2123 2131 2133 2137 2147 2149 2155 2162", "to_the_nearest_spectators_Å": ["Si5–H(l) 2.99", "Si8–H(l) 3.01", "Si1–H(l) 3.18"], "structure_Å": "Si1 0.00 0.00 4.32; H2 0.13 -0.13 2.84; H3 0.48 1.36 4.72; H4 -1.45 -0.10 4.68; Si5 1.24 -1.64 5.45; H6 1.34 -1.27 6.89; H7 0.52 -2.95 5.37; Si8 3.40 -1.90 4.55; H9 4.24 -0.71 4.88; H10 4.06 -3.12 5.10; H11 3.33 -2.04 3.06; H(l) 0.99 -3.20 2.91; H(l) 5.60 -2.03 2.50; H(l) 2.80 0.93 3.14"}, "notes": ["Si3H8* is bound differently on the clean face (Si to 2 Nb and 1 Si (×2); H to 1 Nb (×4); Si to 1 Si), so the two faces' values are of unlike states."], "doubts": ["Some of these results are doubtful; see the notes after them."], "notes_on_the_results": {"doubts": ["In rev-vdW-DF2 2 of 5 starts of Si3H8* didn't stay as they were. The lowest of those became SiH3SiH2SiH2* + H*, 0.05 eV above the given state, which may be short-lived.", "On PET-MAD 6 of 56 starts of Si3H8* broke up, so it may split where it reaches the slab, as most of those starts put it in a ready hole in the layer. Its state is only the lowest that stayed whole.", "In rev-vdW-DF2 2 of 5 starts of Si3H8* on the clean face didn't stay as they were. The lowest of those became SiH3SiH2* + SiH2* + H*, 0.49 eV below the given state, which may be short-lived.", "On PET-MAD 33 of 112 starts of Si3H8* on the clean face broke up, so it may split as it lands. Its state is only the lowest that stayed whole."]}, "run_times": ["a search for a fragment's layers with the learned potential PET-MAD (195 atoms): 8,173 s on 16 vCPUs (AMD EPYC).", "anneals by molecular dynamics, and relaxations with a learned potential, and not DFT (141 atoms): 118 s on one shared H100.", "relaxations with a learned potential, and not DFT, 2 runs (141 to 152 atoms): 2 to 3 s each on one shared H100.", "rev-vdW-DF2 relaxation of a slab in our DFT code, 9 runs (141 to 152 atoms): 140 to 900 s each on 16 vCPUs (AMD EPYC, Intel Xeon).", "rev-vdW-DF2 single point on a slab in our DFT code, with a search for lower electronic states, 6 runs (141 to 152 atoms): 49 to 735 s each on 16 vCPUs (AMD EPYC, Intel Xeon).", "a search for a fragment's poses with the learned potential PET-MAD (98 atoms): 1,390 s on 16 vCPUs (AMD EPYC).", "a search for a fragment's poses among spectators with the learned potential PET-MAD (152 atoms): 2,271 s on 16 vCPUs (Intel Xeon).", "r²SCAN+rVV10 single point on a slab in our DFT code, with a search for lower electronic states, 3 runs (141 to 152 atoms): 218 to 309 s each on 16 vCPUs (AMD EPYC, Intel Xeon).", "optB88-vdW single point on a slab in our DFT code, with a search for lower electronic states, 3 runs (141 to 152 atoms): 65 to 147 s each on 16 vCPUs (AMD EPYC, Intel Xeon).", "RPBE single point on a slab in our DFT code, with a search for lower electronic states, 3 runs (141 to 152 atoms): 41 to 51 s each on 16 vCPUs (AMD EPYC).", "rev-vdW-DF2 force constants of an adsorbate by finite differences in our DFT code, 2 runs (152 atoms): 464 to 519 s each on 16 vCPUs (AMD EPYC).", "rev-vdW-DF2 relaxation with a molecule's height held in our DFT code, with the learned potential PET-MAD choosing the steps, 2 runs (152 atoms): 186 to 614 s each on 16 vCPUs (Intel Xeon)."]}